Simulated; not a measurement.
{"formula": "Ba4Co6F19", "space_group": "C2", "property": "phonon spectrum", "method": {"name": "harmonic phonons by finite displacements in r²SCAN+U", "program": "The DFT code for the forces and phonopy 4.13 for the interpolation, with our own scripts for the force constants and sums", "known_error": "In our tests of r²SCAN on magnetic insulators, mostly with a U, the highest optical frequency at Γ, without any longitudinal shift, was typically 1% from the measured one and at worst 35% (17 crystals), and the entropy, which lacks the spins' part, up to 22% too low (4)."}, "notes": ["The force constants are from frozen waves at 6 distinct wavevectors, on a superlattice that is at least 16 Å across.", "The LO–TO splitting is from Born charges and ε∞ found by perturbation theory with PBEsol+U, on the crystal as relaxed in PBEsol+U, with a U of 3.32 eV on Co, so the longitudinal modes and the highest frequency are less sure than the rest.", "The optical frequencies at Γ are without the shift of the longitudinal modes.", "The sums over the modes are given whether or not the crystal survives to each temperature, and leave out anharmonicity, thermal expansion and the spins' part.", "The forces are those of its calculated ferrimagnetic order at 0 K.", "An instability between the calculated wavevectors could be missed, as could a weak one to a uniform strain.", "The Debye temperature is that of a Debye spectrum with the same mean frequency, and can lie far from the usual one, which rests on the sound waves.", "The dispersion's lines are in the reciprocal axes of the conventional cell, and run from Γ up to the wave that doubles the primitive cell. A point with * is interpolated, which is least sure for the lowest branches, and can make a real mode imaginary. At ζ = 0 the longitudinal modes have their shift for that direction.", "Wavevectors q are in the reciprocal axes of the conventional cell.", "The remaining notes are on the crystal's structure and ground state.", "In our tests on five chlorides and bromides, the gap in r²SCAN with a U was up to 1.5 eV too narrow. We have tested no fluoride, whose gap may be several eV too narrow.", "r²SCAN+U can choose the wrong magnetic order, or give one to a crystal that really has none.", "With a U, an order of the d orbitals can distort a crystal far more than it really does."], "caution": "Some of these results are doubtful; see the notes after them.", "structure": {"cell": {"a": 13.313, "b": 9.456, "c": 9.352, "beta": 134.47}, "sites": [["Ba", "4c", 0.1666, 0, 0.5], ["Ba", "4c", 0.1667, 0.3332, 0.8343], ["Co", "2a", 0, 0.0038, 0], ["Co", "2a", 0, 0.327, 0], ["Co", "4c", 0.0019, 0.6704, 0.1402], ["Co", "4c", 0.1579, 0.6666, 0.6569], ["F", "2b", 0, 0.1677, 0.5], ["F", "2b", 0, 0.5162, 0.5], ["F", "2b", 0, 0.817, 0.5], ["F", "4c", 0.0003, 0.1661, 0.1484], ["F", "4c", 0.0415, 0.453, 0.2088], ["F", "4c", 0.0468, 0.8844, 0.8754], ["F", "4c", 0.1662, 0.6283, 0.8764], ["F", "4c", 0.1691, 0.7097, 0.4565], ["F", "4c", 0.1758, 0.6591, 0.174], ["F", "4c", 0.2115, 0.3342, 0.171], ["F", "4c", 0.2119, 0.9976, 0.254]], "relaxed_in": "r²SCAN+U (U = 2.3 eV on Co)", "starting_structure": "a calculated one from the Alexandria database"}, "values": {"has_imaginary_modes": false, "highest_frequency_cm-1": 465, "optical_frequencies_at_gamma_cm-1": [76, 78, 80, 81, 82, 85, 96, 97, 99, 101, 102, 109, 112, 122, 125, 128, 129, 130, 132, 133, 136, 139, 145, 146, 152, 160, 163, 171, 172, 179, 181, 181, 185, 186, 187, 187, 198, 206, 215, 218, 221, 224, 227, 233, 240, 241, 243, 244, 246, 249, 257, 262, 267, 270, 273, 279, 280, 284, 297, 297, 303, 304, 308, 312, 322, 327, 332, 333, 340, 344, 355, 356, 366, 367, 376, 386, 394, 406, 410, 411, 433, 445, 453, 458], "highest_longitudinal_frequency_at_gamma_cm-1": 460, "frequencies_at_zone_boundary_cm-1": {"q = (1/2, 1/2, 1/2)": [50, 55, 55, 60, 76, 77, 78, 84, 92, 92, 95, 97, 104, 110, 113, 120, 125, 127, 129, 131, 134, 136, 137, 141, 144, 146, 150, 152, 158, 164, 165, 170, 172, 175, 181, 187, 188, 193, 193, 203, 206, 209, 216, 218, 223, 232, 234, 237, 240, 240, 248, 250, 252, 256, 259, 268, 270, 274, 278, 281, 287, 290, 297, 300, 304, 306, 313, 319, 332, 335, 343, 350, 356, 358, 365, 366, 373, 375, 399, 400, 403, 410, 428, 443, 453, 459, 461], "q = (1/2, 1/2, 0)": [51, 55, 56, 57, 72, 77, 80, 82, 92, 94, 96, 99, 105, 108, 116, 118, 121, 124, 126, 127, 134, 135, 136, 142, 144, 148, 152, 159, 161, 164, 165, 170, 176, 177, 180, 184, 190, 192, 196, 199, 206, 209, 216, 217, 221, 226, 232, 237, 239, 245, 247, 248, 252, 257, 262, 267, 268, 273, 277, 279, 285, 291, 299, 302, 306, 312, 317, 324, 325, 334, 338, 343, 355, 363, 367, 371, 386, 392, 396, 398, 400, 413, 421, 438, 445, 456, 459], "q = (0, 0, 1/2)": [53, 55, 56, 61, 75, 78, 79, 80, 91, 93, 96, 98, 109, 110, 114, 120, 121, 123, 128, 130, 132, 136, 136, 141, 145, 146, 150, 155, 156, 158, 168, 173, 175, 179, 179, 187, 187, 198, 200, 203, 203, 205, 211, 219, 223, 231, 235, 236, 242, 245, 247, 249, 251, 258, 262, 262, 271, 273, 277, 282, 284, 288, 289, 301, 309, 310, 315, 325, 326, 329, 341, 353, 355, 364, 366, 373, 373, 378, 386, 396, 409, 413, 427, 446, 448, 458, 461], "q = (1, 0, 1/2)": [54, 56, 57, 61, 75, 78, 80, 82, 91, 92, 96, 99, 109, 109, 115, 120, 120, 126, 126, 127, 133, 135, 136, 139, 147, 151, 151, 154, 159, 163, 164, 170, 174, 180, 180, 187, 188, 195, 200, 203, 204, 204, 216, 221, 221, 226, 235, 237, 244, 246, 246, 250, 251, 259, 262, 262, 272, 272, 278, 284, 284, 285, 293, 302, 308, 310, 319, 321, 322, 330, 339, 353, 358, 364, 368, 369, 374, 375, 385, 394, 410, 416, 431, 442, 446, 459, 461], "q = (1, 0, 0)": [63, 65, 67, 69, 72, 73, 77, 80, 80, 82, 88, 90, 110, 112, 118, 118, 124, 128, 129, 131, 134, 138, 139, 144, 145, 145, 150, 150, 152, 163, 169, 173, 174, 184, 189, 193, 195, 198, 203, 205, 206, 207, 210, 212, 222, 227, 230, 236, 237, 244, 248, 251, 252, 258, 262, 264, 268, 275, 277, 281, 285, 291, 295, 299, 301, 310, 320, 320, 332, 336, 339, 346, 354, 357, 364, 372, 387, 390, 398, 404, 406, 411, 413, 422, 448, 457, 462]}, "dispersion_cm-1": {"(ζ, 0, 0)": {"ζ = 0": [0, 0, 0, 76, 78, 80, 81, 82, 87, 96, 97, 99, 102, 103, 109, 112, 122, 125, 128, 129, 130, 132, 133, 136, 139, 145, 146, 160, 163, 167, 171, 172, 179, 181, 181, 185, 186, 187, 188, 199, 208, 215, 218, 224, 227, 232, 235, 240, 241, 243, 246, 249, 257, 257, 262, 270, 273, 274, 280, 280, 285, 297, 297, 303, 304, 308, 312, 327, 328, 332, 338, 340, 344, 356, 361, 367, 376, 386, 394, 405, 410, 411, 433, 434, 445, 458, 458], "ζ = 1/2*": [39, 40, 69, 72, 73, 76, 77, 82, 83, 89, 93, 94, 99, 112, 116, 121, 124, 124, 128, 128, 131, 134, 137, 139, 145, 146, 154, 155, 162, 165, 169, 172, 174, 184, 184, 186, 189, 192, 194, 198, 206, 211, 215, 217, 223, 228, 235, 239, 244, 245, 246, 249, 254, 259, 259, 263, 268, 272, 274, 283, 285, 291, 299, 302, 306, 310, 312, 324, 329, 336, 338, 348, 353, 358, 367, 376, 382, 386, 393, 396, 409, 411, 420, 432, 445, 458, 462], "ζ = 1": [63, 65, 67, 69, 72, 73, 77, 80, 80, 82, 88, 90, 110, 112, 118, 118, 124, 128, 129, 131, 134, 138, 139, 144, 145, 145, 150, 150, 152, 163, 169, 173, 174, 184, 189, 193, 195, 198, 203, 205, 206, 207, 210, 212, 222, 227, 230, 236, 237, 244, 248, 251, 252, 258, 262, 264, 268, 275, 277, 281, 285, 291, 295, 299, 301, 310, 320, 320, 332, 336, 339, 346, 354, 357, 364, 372, 387, 390, 398, 404, 406, 411, 413, 422, 448, 457, 462]}, "(0, ζ, 0)": {"ζ = 0": [0, 0, 0, 77, 77, 80, 82, 83, 85, 97, 97, 99, 101, 103, 109, 112, 122, 125, 128, 129, 130, 132, 135, 136, 139, 145, 152, 158, 160, 164, 171, 173, 179, 181, 181, 185, 186, 187, 196, 198, 206, 216, 219, 221, 225, 227, 233, 240, 243, 243, 244, 249, 254, 257, 262, 267, 273, 273, 279, 282, 284, 297, 298, 304, 304, 312, 313, 322, 330, 333, 334, 340, 344, 355, 366, 366, 374, 386, 394, 406, 406, 410, 421, 442, 453, 457, 458], "ζ = 1/2*": [39, 41, 64, 71, 74, 75, 76, 80, 88, 89, 93, 96, 98, 111, 114, 118, 125, 126, 129, 129, 134, 135, 137, 139, 146, 149, 150, 151, 160, 160, 170, 171, 175, 176, 186, 187, 189, 193, 197, 201, 206, 211, 217, 218, 221, 228, 230, 233, 244, 246, 248, 251, 253, 256, 259, 265, 267, 276, 281, 283, 283, 292, 298, 298, 306, 307, 313, 319, 320, 335, 342, 357, 358, 362, 363, 364, 374, 392, 398, 403, 407, 408, 420, 435, 450, 454, 461], "ζ = 1": [63, 65, 67, 69, 72, 73, 77, 80, 80, 82, 88, 90, 110, 112, 118, 118, 124, 128, 129, 131, 134, 138, 139, 144, 145, 145, 150, 150, 152, 163, 169, 173, 174, 184, 189, 193, 195, 198, 203, 205, 206, 207, 210, 212, 222, 227, 230, 236, 237, 244, 248, 251, 252, 258, 262, 264, 268, 275, 277, 281, 285, 291, 295, 299, 301, 310, 320, 320, 332, 336, 339, 346, 354, 357, 364, 372, 387, 390, 398, 404, 406, 411, 413, 422, 448, 457, 462]}, "(0, 0, ζ)": {"ζ = 0": [0, 0, 0, 76, 78, 80, 81, 82, 87, 96, 97, 99, 102, 102, 109, 113, 122, 125, 128, 129, 130, 132, 133, 136, 139, 146, 147, 160, 163, 165, 171, 172, 179, 181, 181, 185, 187, 187, 188, 199, 207, 215, 218, 224, 225, 233, 239, 240, 241, 243, 246, 249, 255, 257, 264, 269, 270, 273, 280, 282, 284, 297, 298, 303, 304, 308, 315, 327, 331, 332, 336, 340, 345, 356, 360, 367, 376, 377, 386, 404, 409, 411, 433, 443, 445, 458, 460], "ζ = 1/4*": [29, 31, 57, 72, 75, 76, 77, 82, 87, 91, 93, 99, 104, 105, 115, 116, 122, 124, 129, 131, 132, 133, 134, 138, 143, 145, 151, 157, 158, 164, 170, 172, 174, 177, 181, 186, 189, 190, 196, 199, 208, 214, 215, 222, 225, 228, 234, 238, 240, 244, 248, 251, 253, 260, 263, 268, 270, 272, 278, 281, 286, 289, 297, 300, 305, 309, 313, 324, 327, 335, 345, 347, 348, 359, 362, 369, 372, 379, 391, 398, 408, 410, 432, 445, 447, 457, 462], "ζ = 1/2": [53, 55, 56, 61, 75, 78, 79, 80, 91, 93, 96, 98, 109, 110, 114, 120, 121, 123, 128, 130, 132, 136, 136, 141, 145, 146, 150, 155, 156, 158, 168, 173, 175, 179, 179, 187, 187, 198, 200, 203, 203, 205, 211, 219, 223, 231, 235, 236, 242, 245, 247, 249, 251, 258, 262, 262, 271, 273, 277, 282, 284, 288, 289, 301, 309, 310, 315, 325, 326, 329, 341, 353, 355, 364, 366, 373, 373, 378, 386, 396, 409, 413, 427, 446, 448, 458, 461]}}, "density_of_states": {"bin_width_cm-1": 25, "percent_of_modes": [0, 1, 5, 7, 7, 10, 8, 7, 6, 7, 7, 7, 5, 5, 5, 4, 3, 3, 3]}, "mean_frequency_cm-1": 228, "mean_frequency_by_element_cm-1": {"Ba": 103, "Co": 208, "F": 261}, "debye_temperature_of_the_mean_frequency_K": 438, "widest_gap_cm-1": 0, "zero_point_energy_meV_per_atom": 42.5, "vibrational_free_energy_meV_per_atom": {"50 K": 42, "100 K": 40, "200 K": 25, "298 K": 1, "600 K": -113, "1000 K": -322}, "vibrational_entropy_J_per_K_mol_atoms": {"50 K": 2.3, "100 K": 7.9, "200 K": 19.1, "298 K": 27.5, "600 K": 43.8, "1000 K": 56.3}, "isochoric_heat_capacity_J_per_K_mol_atoms": {"50 K": 4.8, "100 K": 12.1, "200 K": 19.6, "298 K": 22.2, "600 K": 24.2, "1000 K": 24.7}, "isochoric_specific_heat_at_298_K_J_per_g_K": 0.509, "mean_on_site_force_constant_N_per_m": {"Ba": 102, "Co": 191, "F": 88}, "rms_displacement_along_one_axis_at_298_K_Å": {"Ba": 0.092, "Co": 0.091, "F": 0.111}, "rms_displacement_along_one_axis_at_0_K_Å": {"Ba": 0.037, "Co": 0.044, "F": 0.064}, "rms_displacement_by_axis_at_298_K_Å": {"Ba": {"a": 0.091, "b": 0.093, "c": 0.09}, "Co": {"a": 0.09, "b": 0.094, "c": 0.091}, "F": {"a": 0.111, "b": 0.113, "c": 0.11}}}, "ground_state": {"method": "r²SCAN+U", "program": "dft", "energy_above_hull_meV_per_atom": 48, "magnetic_order": "ferrimagnetic"}, "notes_on_the_results": {"notes": ["The zone's boundary is listed only where a wave doubles the cell. The softest mode there has 40% of its kinetic energy on Ba, 32% on Co and 28% on F.", "The spectrum has no gap wider than 6 cm⁻¹.", "Its d or f orbitals are ordered, and how its modes split depends on which of their states the search found.", "The remaining notes are on the crystal's structure and ground state.", "The crystal's relaxation began in space group I23 with 29 atoms in the primitive cell, and didn't keep that symmetry.", "The lowest calculated mixture of competing phases rests on the fitted energy of Co, with which that metal's compounds are usually off by 0.1 eV for each of its atoms, and seldom by over 0.3. Alloys and other metal-rich compounds of Co are left out in r²SCAN+U, and one of them might lower the mixture."]}, "run_times": {"this_property": ["r²SCAN+U single point, 402 runs (spin-polarised): from 38 s (29 atoms, 4×4×4 k-mesh) to 8.9 min (58 atoms, 32 k-points) on 16 vCPUs, summing to 22 h.", "PBEsol+U single point, 2 runs (29 atoms, 3×3×3 k-mesh, spin-polarised): 92 s to 1.7 min each on 4 vCPUs (Intel Xeon).", "PBEsol+U single point, 2 runs (29 atoms, spin-polarised): 1.7 min (128 k-points) and 1.8 min (105 k-points) on 16 vCPUs (Intel Xeon).", "PBEsol+U search for the lowest filling of the orbitals (29 atoms, 2×2×2 k-mesh, spin-polarised, light settings): 3.7 min on 4 vCPUs (Intel Xeon).", "PBEsol+U relaxation, 2 runs (29 atoms, spin-polarised): 27 s (3×3×3 k-mesh, 8 steps) and 62 s (45 k-points, 2 steps) on 16 vCPUs.", "PBEsol+U single point with band energies, 2 runs (29 atoms, 105 k-points, spin-polarised): 81 s (bands at 23 k-points) and 2.3 min (bands at 80 k-points) on 16 vCPUs (Intel Xeon).", "PBEsol+U DFPT permittivity and Born charges with their ground state (29 atoms, 4×4×4 k-mesh, 4×4×4 k-mesh for the field's response in a reduced basis, spin-polarised): 6.2 min on 32 vCPUs (AMD EPYC).", "phonopy, phonon spectrum and thermal properties from given force constants (29 atoms): 8 s on 4 vCPUs (AMD EPYC).", "phonopy, phonon density of states from given force constants (29 atoms): 4 s on 4 vCPUs (AMD EPYC).", "phonopy, phonon dispersion from given force constants (29 atoms): 2 s on 4 vCPUs (AMD EPYC).", "Together these used 354 vCPU-hours."]}}